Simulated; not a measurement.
{"formula": "KCo2Cl6", "space_group": "C2/c", "property": "altermagnetism and spin splitting", "method": {"name": "r²SCAN+U+rVV10 (U = 2.3 eV on Co)", "program": "dft", "known_error": "Its classing of a given order agreed with a second analysis for all 137 antiferromagnets in our tests, so it is as sure as the calculated order and structure."}, "notes": ["In the calculated order, spins are opposed in all of the Co–Co pairs at 3.68 Å and in none at 4.75 Å. The real crystal's pattern can be another.", "The remaining notes are on the crystal's structure and ground state.", "In our tests on five chlorides and bromides, the gap in r²SCAN with a U was up to 1.5 eV too narrow.", "r²SCAN+U+rVV10 can choose the wrong magnetic order, or give one to a crystal that really has none."], "caution": "The crystal's structure or ground state is in some doubt; see the notes after the results.", "values": {"is_altermagnet": false, "largest_spin_moment_within_a_sphere_μB": 2.65, "best_other_order_less_best_altermagnet_meV_per_magnetic_atom": -1.0}, "structure": {"cell": {"a": 12.471, "b": 13.424, "c": 6.103, "beta": 96.48}, "sites": [["K", "4e", 0, 0.1192, 0.25], ["Co", "8f", 0.1896, 0.4233, 0.2384], ["Cl", "8f", 0.1322, 0.0818, 0.7224], ["Cl", "8f", 0.125, 0.2926, 0.0542], ["Cl", "8f", 0.1271, 0.4322, 0.5721]], "relaxed_in": "r²SCAN+U+rVV10 (U = 2.3 eV on Co)", "starting_structure": "a calculated one from the Alexandria database"}, "ground_state": {"method": "r²SCAN+U+rVV10", "program": "dft", "energy_above_hull_meV_per_atom": 146, "magnetic_order": "antiferromagnetic"}, "notes_on_the_results": {"notes": ["It isn't an altermagnet, since a translation takes one spin's atoms to the other's, which makes the two spins' bands the same at every k-point. Of the orders that were searched, the best altermagnet lies 1 meV per Co higher. That compares the best order of each sort on the structure and k-points of the search's rougher runs, and so leaves out what each gains by relaxing.", "The remaining notes are on the crystal's structure and ground state.", "The crystal's relaxation moved far from the starting structure."]}}